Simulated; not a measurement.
{"formula": "BaV3(BO3)4", "space_group": "P1", "property": "refractive index and optical absorption", "method": {"name": "r²SCAN+U by independent particles, moved to HSE06's gap, without excitons, local fields, phonons or spin–orbit coupling", "program": "dft", "known_error": "We have no test on magnets, and in our tests on 54 other crystals with direct gaps over 1.2 eV, it missed the refractive index measured below the gap by 3% on average."}, "notes": ["HSE06 can hold up moments and open a false gap in a compound that is really a metal, as many with one d electron or a mixed valence are.", "The onsets share the error of HSE06's gap. In our tests on seven magnetic oxides of Ti or V, HSE06's gap was 0.9 to 2.2 eV wider than the measured one.", "Coordinates of k are in the reciprocal axes of the conventional cell.", "The remaining notes are on the crystal's structure and ground state.", "In our tests on oxides, the gap in r²SCAN with a U missed measured ones by 0.5 eV on average, and was about as often too wide as too narrow.", "r²SCAN+U can choose the wrong magnetic order, or give one to a crystal that really has none.", "With a U, an order of the d orbitals can distort a crystal far more than it really does."], "caution": "Some of these results are doubtful; see the notes after them.", "structure": {"cell": {"a": 6.088, "b": 6.166, "c": 6.182, "alpha": 103.59, "beta": 103.27, "gamma": 102.89}, "sites": [["Ba", "1a", 0, 0, 0], ["V", "1a", 0.4389, 0.9916, 0.5547], ["V", "1a", 0.5517, 0.4365, 0.9904], ["V", "1a", 0.993, 0.5435, 0.441], ["B", "1a", 0.0569, 0.4976, 0.9378], ["B", "1a", 0.4976, 0.9328, 0.0586], ["B", "1a", 0.502, 0.4975, 0.5034], ["B", "1a", 0.9381, 0.0529, 0.4995], ["O", "1a", 0.0242, 0.6023, 0.7735], ["O", "1a", 0.0844, 0.9072, 0.4943], ["O", "1a", 0.245, 0.4036, 0.981], ["O", "1a", 0.3507, 0.631, 0.4954], ["O", "1a", 0.3988, 0.9736, 0.2324], ["O", "1a", 0.4966, 0.0788, 0.9132], ["O", "1a", 0.5077, 0.3578, 0.6549], ["O", "1a", 0.6003, 0.7582, 0.0157], ["O", "1a", 0.6462, 0.4931, 0.3574], ["O", "1a", 0.7666, 0.0142, 0.6031], ["O", "1a", 0.9029, 0.4786, 0.0734], ["O", "1a", 0.9744, 0.2255, 0.3981]], "relaxed_in": "r²SCAN+U (U = 1 eV on V)", "starting_structure": "a calculated one from the Alexandria database"}, "values": {"refractive_index_at_long_wavelengths": 2.27, "electronic_permittivity": 5.16, "refractive_index_at_589_nm": 1.57, "refractive_index_at_589_nm_by_polarisation": {"at 41° from c": 1.26, "at 37° from a": 1.51, "at 51° from c": 1.89}, "birefringence_at_long_wavelengths": 0.299, "birefringence_at_589_nm": 0.632, "abbe_number": null, "onset_of_direct_absorption_at_1_per_μm_eV": 1.3, "onset_above_band_gap_eV": 0.01, "onset_of_direct_absorption_at_10_per_μm_eV": 1.34, "direct_absorption_at_589_nm_per_μm": 0, "efficiency_of_an_ideal_solar_cell_0.5_μm_thick_by_direct_absorption_percent": 25.6}, "ground_state": {"method": "r²SCAN+U", "program": "dft", "energy_above_hull_meV_per_atom": 73, "magnetic_order": "ferromagnetic"}, "notes_on_the_results": {"notes": ["Every transition is moved up by 1.00 eV, which makes the least direct gap 1.30 eV, as in HSE06. That is also its band gap, to within 0.02 eV.", "The transition across r²SCAN+U's least direct gap, at a point near k = (−0.48, 0.33, 0.01), is weak: its Kane energy 2|p|²/m is 0.02 eV, as a mean over polarisations. No transition at that point up to 3.0 eV higher has a mean Kane energy of 1 eV. But absorption is strong just above that gap, so the transition across the least direct gap doesn't describe the edge.", "The polarisations' onsets lie close together: their spread, from where one reaches 1 per μm to where all do, is 0.03 eV.", "Up to 8 eV, the mean ε₂, smoothed by 0.1 eV, has a peak of 6.5 at 1.5 eV.", "The mean index rises by 0.7255 from 656 to 486 nm, for an Abbe number of 0.8, which doesn't count, since the crystal absorbs at or near those wavelengths.", "Sunlight (AM1.5G) offers 36.2 mA/cm² above the band gap of 1.29 eV, of which a film 500 nm thick on a mirror, with no reflection at its front, absorbs 28.3. With only the radiative loss of a perfect absorber with that gap, a film's efficiency would be 25.6%. That is as uncertain as the absorption near the edge.", "The shift exceeds the gap that it corrects, so the strength of the absorption near the edge is uncertain. Where that absorption is strong, the index is uncertain too, even at long wavelengths. In a magnet one shift for all transitions is crude, and those within an ion's own shell, which colour many such crystals, are missing.", "The remaining notes are on the crystal's structure and ground state.", "The crystal's relaxation began in space group R32 with 20 atoms in the primitive cell, and didn't keep that symmetry."]}, "run_times": {"this_property": ["HSE06 single point with band energies (20 atoms, 48 k-points, bands at 6 k-points, spin-polarised): 2.4 min on 16 vCPUs (AMD EPYC).", "r²SCAN+U single point with independent-particle optics (20 atoms, 210 k-points, 140 bands, k·p interpolation between the k-points, spin-polarised): 2.5 min on 16 vCPUs (AMD EPYC).", "r²SCAN+U single point with independent-particle optics (20 atoms, 210 k-points, 1 k-point for the optics, 43 empty bands, spin-polarised): 3.6 min on 16 vCPUs (AMD EPYC).", "Together these used 2.3 vCPU-hours."]}}